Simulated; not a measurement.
{"formula": "Zr3As2P", "space_group": "P-3m1", "property": "relaxed structure and formation energy", "method": {"name": "r²SCAN", "program": "dft", "known_error": "On compounds other than oxides and halides in our tests, it missed measured formation enthalpies by 0.06 eV per atom and volumes by 1.6% on average. Its competing phases and elements may have used any of our builds. Put on one zero, their energies agreed within 0.13 meV per atom in nine of ten, but about one magnetic run in fifty ended in another state."}, "notes": ["A learned potential took the relaxation's first steps, and DFT finished it. No distortion of lower symmetry was looked for, except any that an order of spins or orbitals brings, so the crystal may be unstable against one.", "The hull is built from a list of measured and predicted phases of these elements, in the same method. Most of those were relaxed by a learned potential and then loosely by DFT, which in a few left the potential's cell as it was.", "In our tests the cohesive energies of 22 transition metals missed by 0.4 eV per atom on average, and a compound carries its elements' errors in proportion.", "The states at the Fermi level are averaged over about 0.1 eV.", "A label such as Zr1 counts that element's sites, in the structure's order.", "Our list of phases has no other structure of this formula, so none was compared."], "values": {"formation_energy_eV_per_atom": -1.356, "energy_above_hull_meV_per_atom": 88, "cohesive_energy_eV_per_atom": 5.72, "band_gap_eV": 0.0, "states_at_fermi_level_per_eV_per_atom": 0.49, "unenhanced_sommerfeld_coefficient_mJ_per_K2_per_mol_of_atoms": 1.15, "density_g_per_cm3": 6.38, "volume_Å3_per_atom": 19.72, "magnetic_order": "none", "dimensions_of_bonding": 3, "is_polar": false, "nearest_neighbours_Å": {"Zr–P": 2.62, "Zr–As": 2.72}, "neighbours": {"Zr1": "6 As at 2.72 Å [ZrAs₆ octahedron]", "Zr2": "3 P at 2.62 Å, 3 As at 2.76 Å and 3 Zr at 3.60 Å [ZrP₃As₃ octahedron]", "As": "6 Zr (3 at 2.72 and 3 at 2.76 Å)", "P": "6 Zr at 2.62 Å"}, "lowest_mixture_of_other_formulas": [{"formula": "Zr2AsP", "space_group": "P6_3/mmc", "share_of_atoms": 0.667, "formation_energy_eV_per_atom": -1.499, "structure_is_by_analogy": true}, {"formula": "ZrAs", "space_group": "P6_3/mmc", "share_of_atoms": 0.333, "formation_energy_eV_per_atom": -1.332, "structure_is_from": "the Materials Project"}], "energy_above_that_mixture_meV_per_atom": 88}, "structure": {"cell": {"a": 3.816, "c": 9.383}, "sites": [["Zr", "1a", 0, 0, 0], ["Zr", "2d", "1/3", "2/3", 0.3481], ["As", "2d", "1/3", "2/3", 0.8296], ["P", "1b", 0, 0, 0.5]], "relaxed_in": "r²SCAN", "before_relaxation": {"source": "a calculated one from the Open Quantum Materials Database", "space_group": "P-3m1", "cell": {"a": 3.823, "c": 9.425}, "sites": [["Zr", "1a", 0, 0, 0], ["Zr", "2d", "1/3", "2/3", 0.3487], ["As", "2d", "1/3", "2/3", 0.829], ["P", "1b", 0, 0, 0.5]]}}, "notes_on_the_results": {"notes": ["Through its 6 As, Zr1 shares edges with 12 Zr, and corners with 6 Zr (Zr–As–Zr 179°). Through its 3 As and 3 P, Zr2 shares edges with 12 Zr, and corners with 6 Zr (Zr–P/As–Zr 179 to 180°).", "The formation energy is relative to ω-Zr (lower in r²SCAN than its usual form), black As (not its usual form) and black P (measured enthalpies usually start from red P or else from white P, which lies higher).", "No lower state came from starting with parallel or opposed spins."]}, "run_times": {"relaxation_and_ground_state": ["The learned potential PET-MAD, first guess at the structure, which DFT may not use (6 atoms): 8 s on 4 vCPUs (AMD EPYC).", "r²SCAN single point, 9 runs: from 6 s (6 atoms, 243 k-points, light settings) to 29 s (12 atoms, 162 k-points, spin-polarised, light settings) on 4 vCPUs (Intel Xeon), summing to 2.1 min.", "r²SCAN single point, 2 runs (12 atoms, 200 k-points, spin-polarised, light settings): 15 to 20 s each on 16 vCPUs (Intel Xeon).", "r²SCAN relaxation (6 atoms, 400 k-points, 5 steps): 19 s on 4 vCPUs (Intel Xeon).", "r²SCAN relaxation (6 atoms, 882 k-points, 4 steps): 10 s on 16 vCPUs (Intel Xeon).", "r²SCAN single point with band energies (6 atoms, 450 k-points, bands at 235 k-points): 22 s on 4 vCPUs (Intel Xeon).", "Together these used 24 vCPU-minutes."]}}